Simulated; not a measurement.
{"formula": "Y(CN2)F", "space_group": "P2_1/m", "property": "lattice thermal conductivity", "of": {"temperature_K": 300}, "method": {"name": "the phonons' Boltzmann equation with three-phonon, four-phonon and isotope scattering, and wave-like tunnelling between branches, on forces from r²SCAN", "program": "The DFT code, phono3py 4.13 and FourPhonon 1.3, with our own scripts for the force constants", "known_error": "In our test of r²SCAN near 300 K on 44 crystals that are bonded in three dimensions, it lay typically 13% above single crystals' measured values and 50% above polycrystals', and one in ten was off by a factor of 2."}, "notes": ["The crystal is taken as perfectly ordered, and any mixing of its elements on one kind of site, as in a solid solution, would usually lower the conductivity, and greatly if their masses differ widely.", "The conductivity is a mean over directions, for the perfect lattice as it is at 0 K, whether or not that survives to this temperature.", "The force constants were fitted to the forces in 142 randomly displaced supercells, with Born charges found by perturbation theory with r²SCAN.", "The strongest bonds set the cubic forces' share, which says little of a loosely held atom.", "The carriers' medians are weighted by the heat that each mode carries, and that of the free path needn't be the product of the other two. These medians follow whichever modes still carry the heat, so more scattering can raise them.", "The carriers' speed along a direction is only its part that way, and the figures that name no direction are of the mean.", "Branches are counted from the lowest at each wavevector.", "The phonons' mesh has 945 wavevectors, and a listed mode's share of the heat is that of all its equivalent wavevectors together. The modes nearest Γ also stand for the longer waves that the mesh misses, so their shares, and those of the lowest frequencies, depend on the mesh.", "Tunnelling between branches is in the conductivity, and is left out of the shares of the heat and of the medians.", "An element's sites are numbered in the order in which the structure lists them.", "Wavevectors q are in the reciprocal axes of the conventional cell.", "The remaining notes are on the crystal's structure and ground state.", "The gap in r²SCAN is typically 20 to 30% too narrow, by our tests."], "values": {"conductivity_W_per_m_K": 6.3, "conductivity_by_axis_W_per_m_K": {"a": 6.6, "b": 7.4, "c": 5.5}, "principal_conductivities_W_per_m_K": [3.6, 7.4, 7.9], "isotopically_pure_conductivity_W_per_m_K": 6.3, "conductivity_in_100_nm_grains_W_per_m_K": 4.6, "conductivity_by_axis_within_one_100_nm_grain_W_per_m_K": {"a": 4.6, "b": 5.6, "c": 4.0}, "frequency_below_which_heat_is_carried_in_100_nm_grains_cm-1": {"50%": 94, "90%": 256}, "percent_of_heat_by_the_lowest_three_branches_in_100_nm_grains": 70, "lattice_thermal_diffusivity_mm2_per_s": 2.6, "isochoric_heat_capacity_MJ_per_m3_K": 2.4, "heat_carriers": {"median_free_path_nm": 24, "median_speed_km_per_s": 3.3, "median_lifetime_ps": 6.6, "percent_of_heat_capacity_that_carries_half_the_heat": 1.3}, "heat_carriers_along_the_best_direction": {"median_speed_km_per_s": 2.7, "median_lifetime_ps": 7.8, "percent_of_heat_capacity_that_carries_half_the_heat": 0.54}, "heat_carriers_along_the_worst_direction": {"median_speed_km_per_s": 2.1, "median_lifetime_ps": 7.4, "percent_of_heat_capacity_that_carries_half_the_heat": 0.68}, "frequency_below_which_heat_is_carried_cm-1": {"50%": 78, "90%": 210}, "percent_of_heat_by_frequency_cm-1": {"0 to 50": 26, "50 to 100": 38, "100 to 150": 18, "150 to 200": 7, "200 to 250": 3, "250 to 300": 3, "over 300": 4}, "percent_of_heat_by_branch": {"1": 25, "2": 24, "3": 28, "4": 5, "5": 4, "6": 2, "7 to 30": 11}, "modes_that_carry_the_most_heat": [{"branch": 3, "at": "q = (1/9, 1/15, 0)", "equivalent_wavevectors": 4, "frequency_cm-1": 64, "speed_km_per_s": 6.7, "lifetime_ps": 16, "percent_of_heat": 2.6}, {"branch": 3, "at": "q = (0, 0, 1/7)", "equivalent_wavevectors": 2, "frequency_cm-1": 44, "speed_km_per_s": 6.7, "lifetime_ps": 24, "percent_of_heat": 2.6}, {"branch": 3, "at": "q = (1/9, 0, 0)", "equivalent_wavevectors": 2, "frequency_cm-1": 53, "speed_km_per_s": 8.0, "lifetime_ps": 18, "percent_of_heat": 2.5}, {"branch": 3, "at": "q = (0, 1/15, 0)", "equivalent_wavevectors": 2, "frequency_cm-1": 43, "speed_km_per_s": 6.7, "lifetime_ps": 29, "percent_of_heat": 2.5}, {"branch": 1, "at": "q = (1/9, 1/15, 0)", "equivalent_wavevectors": 4, "frequency_cm-1": 28, "speed_km_per_s": 3.4, "lifetime_ps": 38, "percent_of_heat": 1.7}, {"branch": 3, "at": "q = (1/9, 0, −1/7)", "equivalent_wavevectors": 2, "frequency_cm-1": 78, "speed_km_per_s": 7.9, "lifetime_ps": 12, "percent_of_heat": 1.6}, {"branch": 3, "at": "q = (1/9, 1/15, −1/7)", "equivalent_wavevectors": 4, "frequency_cm-1": 84, "speed_km_per_s": 7.2, "lifetime_ps": 8.5, "percent_of_heat": 1.6}, {"branch": 2, "at": "q = (0, 1/15, 1/7)", "equivalent_wavevectors": 4, "frequency_cm-1": 37, "speed_km_per_s": 4.1, "lifetime_ps": 22, "percent_of_heat": 1.4}], "heat_capacity_weighted_anharmonic_linewidth_percent_of_frequency": 1.9, "cubic_forces_at_classical_thermal_displacements_percent_of_harmonic": 14, "four_phonon_percent_of_heat_carrying_phonons_scattering": 7, "tunnelling_percent_of_conductivity": 5}, "structure": {"cell": {"a": 5.421, "b": 3.504, "c": 6.452, "beta": 97.38}, "sites": [["Y", "2e", 0.1443, 0.25, 0.2687], ["C", "2e", 0.3517, 0.25, 0.8318], ["N", "2e", 0.1381, 0.25, 0.8803], ["N", "2e", 0.5595, 0.25, 0.7831], ["F", "2e", 0.8346, 0.25, 0.4867]], "relaxed_in": "r²SCAN", "starting_structure": "a calculated one from the Alexandria database"}, "ground_state": {"method": "r²SCAN", "program": "dft", "energy_above_hull_meV_per_atom": 12, "magnetic_order": "none"}, "notes_on_the_results": {"notes": ["The direction of the lowest principal value lies 34° from the normal to a and b.", "The conductivity would be 7% higher without four-phonon scattering, and unchanged in the relaxation-time approximation.", "Our own correction for the longest sound waves, which phono3py's mesh samples poorly, gives 12% of the conductivity.", "The grains' walls are taken to scatter every phonon. The conductivity in grains includes 0.32 W/(m K) of tunnelling, which was calculated again with the walls' scattering added to the modes' widths. The values by axis within one grain include tunnelling.", "Tunnelling isn't calculated again for the mean values without four-phonon scattering and with one isotope of each element, but is held at 0.32 W/(m K).", "By the fitted force constants, the lowest optical mode at Γ is 125 cm⁻¹, moving the atoms mostly along b, with 85% of its kinetic energy on Y and 11% on N (10% on N2); and the lowest mode of the waves that double the cell, at q = (1/2, 0, 0), is 67 cm⁻¹, moving the atoms mostly along c, with 75% of its kinetic energy on Y, 13% on N and 12% on F. A mode can be low because its atoms are heavy, so these shares needn't show which atom is held most loosely.", "A separate calculation of its harmonic spectrum, by frozen waves, found no imaginary mode at its own wavevectors."]}, "run_times": {"this_property": ["Drawing of randomly displaced supercells: 2 s on 4 vCPUs (AMD EPYC).", "r²SCAN single point, 144 runs: from 7 s (30 atoms, 2×2×2 k-mesh) to 24 s (50 atoms, 2×2×2 k-mesh) on 4 vCPUs (AMD EPYC), summing to 35 min.", "r²SCAN single point, 2 runs (50 atoms, 12 k-points): 9 to 10 s each on 16 vCPUs (AMD EPYC).", "r²SCAN DFPT permittivity and Born charges with their ground state (10 atoms, 80 k-points, further k-points of its own for the field's response): 7 s on 16 vCPUs (AMD EPYC).", "phono3py and FourPhonon, phonon Boltzmann transport with three-phonon scattering and randomly sampled four-phonon processes, after a fit of force constants to given forces (10 atoms, 945 three-phonon q-points): 5.0 min on 16 vCPUs (AMD EPYC).", "Together these used 3.8 vCPU-hours."]}}